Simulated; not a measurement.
{"formula": "KPb2Cl5", "space_group": "P2_1/c", "property": "the electronic and static permittivities, Born charges and optical vibrations at Γ", "method": {"name": "the dielectric response, starting from the crystal as relaxed in PBE", "program": "our DFT code", "run_in": "PBE", "as_run": ["Our DFT code calculated the response to a field and the vibrations at Γ by perturbation theory in PBE, for the relaxed crystal."], "by_quantity": ["birefringence: PBE, of the electrons alone, at long wavelengths; in size", "refractive index: PBE, of the electrons alone, at long wavelengths"], "in_general": "Perturbation theory gives the electronic permittivity and, except in most magnets, the Born charges. Where it can't take the ground state's functional, another stands in. Harmonic vibrations give the ions' part. Against measurements, r²SCAN's electronic permittivity was typically 5% off (HSE06's 2%), at worst 31% high or 66% low, and the top frequency 3%. Across 120 crystals, r²SCAN's static permittivity was typically 4% off below 20, and 21% above. Our DFT code gives the electrons' response and force constants. A repeat uses VASP. Our own scripts take slopes where runs give only forces or Berry phases, impose symmetry and sum rules, find the modes, and apply Gonze and Lee's formulas."}, "notes": ["Our DFT code calculated the response to a field and the vibrations at Γ by perturbation theory in PBE, for the relaxed crystal."], "values": {"electronic_permittivity": 3.91, "static_permittivity": 26.1, "refractive_index": 1.978, "birefringence": 0.062, "lowest_optical_vibration_at_Γ_in_cm⁻¹": 26, "highest_vibration_at_Γ_without_the_longitudinal_shift_in_cm⁻¹": 205, "highest_vibration_at_Γ_with_the_longitudinal_shift_in_cm⁻¹": 217}, "structure": {"cell": {"a": 8.956, "b": 8.219, "c": 12.744, "beta": 90.36}, "sites": [["K", "4e", 0.013, 0.0474, 0.327], ["Pb", "4e", 0.2431, 0.5643, 0.4958], ["Pb", "4e", 0.5156, -0.0141, 0.3254], ["Cl", "4e", 0.0398, 0.178, 0.0784], ["Cl", "4e", 0.2645, 0.6876, 0.716], ["Cl", "4e", 0.2581, 0.1454, 0.81], ["Cl", "4e", 0.2822, 0.5442, 0.9964], ["Cl", "4e", 0.4595, 0.1595, 0.1036]], "relaxed_in": "PBE", "starting_structure": "a measured one from the Crystallography Open Database"}, "notes_on_the_results": {"notes": ["Electronic permittivity ε∞, with the ions held: 3.82 along b, and from 3.85 to 4.07 in the plane of a and c, with a mean of 3.91. Well below the gap and above the vibrations, the mean gives a refractive index of 1.978, and the birefringence is 0.062.", "Born charges in e, as means over directions, with their range over an element's sites: K +1.36, Pb +3.20 to +3.36, Cl −1.73 to −1.50.", "Static permittivity, with the ions free and the cell held: 23.8 along b, and from 19.1 to 35.5 in the plane of a and c, with a mean of 26.1. Of the 22.2 that the ions add to the mean, 3.43 comes from the vibration at 62 cm⁻¹ (kinetic energy 64% Cl and 33% Pb), 2.82 from that at 65 cm⁻¹ (62% Cl and 38% Pb) and 2.41 from that at 49 cm⁻¹ (59% Pb and 35% Cl). The lowest vibration that adds 0.1 or more is at 27 cm⁻¹ (71% Pb and 23% Cl), and adds 0.22. The polar vibrations' mean frequency, weighted by what each adds and taken over inverse squares, is 56 cm⁻¹.", "Optical vibrations at Γ, without the longitudinal shift, run from 26 to 205 cm⁻¹, and number 93. The lowest one's kinetic energy is 89% Pb, and the highest one's 94% Cl. With the field that a long polar wave brings, the highest frequency in any direction is 217 cm⁻¹, and that vibration's kinetic energy is 88% Cl."]}, "run_times": {"this_calculation": ["Our DFT code, PBE DFPT Γ-point phonons, permittivity and Born charges with their ground state (32 atoms, 12 k-points, 192-point k-mesh for the field's response in a reduced basis): 14 min on 16 vCPUs (AMD EPYC)."]}}